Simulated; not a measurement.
{"title": "Y dissolved in MoSi₂", "series": ["Guests in MoSi₂, on the Mo site", "Guests in MoSi₂, on the Si site", "Y in silicides, on a metal's site", "Y in silicides, on a non-metal's site"], "method": "Plane-wave PAW DFT in our DFT code, in a neutral periodic cell of the ideal crystal, of fixed size, at 0 K, with no zero-point energy or spin–orbit coupling. The learned potential PET-OMat-S 1.0 proposed starting structures, and gives none of the values. r²SCAN relaxed them with quicker settings: a 2×2×2 k-mesh, a smearing of 0.2 eV, coarser grids, larger cores for a host's late metals, and plane waves that fade out around 390 eV. r²SCAN's energies are single points at those structures, on a 5×5×5 mesh (interpolated from a coarser one) with that cutoff at 450 eV and a search for lower electronic and magnetic states, and are extrapolated from a smearing of 0.1 eV to none. PBEsol, RPBE and optB86b-vdW gave single points on the coarse mesh, with spin only where r²SCAN has moments and with those structures stretched to each one's own lattice, and take r²SCAN's correction for the mesh.", "definitions": "A solution energy is that of putting one guest atom in the crystal, and is positive where that costs energy. The guest comes from hexagonal close-packed Y. A removed host atom goes to a reservoir at either of two limits. Each is where the host meets that pure element (body-centred cubic Mo; diamond-cubic Si) or, if that comes first, where the other element's vacancies cost nothing. Each method has its own limits, which are named as in r²SCAN. These are outer bounds, which ignore antisites, the host's other compounds and any that the guest would form. A relaxation volume is by how much the defect would swell the crystal at a fixed shape (which the bulk modulus also assumes), from the cell's pressure. The strain energy is roughly what that swelling would take off the solution energy, and hasn't been taken off. A route's highest saddle includes the making of any vacancy, and so is its activation energy in equilibrium, along its easiest direction. Routes and sites that aren't listed aren't compared, and may be lower.", "known_errors": "These solution energies haven't been checked against measurements. In compounds, activation energies were on average 51% off the measured ones, and 9 of 10 were too high. That misses our mark for the values. In tests, a final mesh 1.6 times as dense moved 9 solution energies by 0.03 eV on average (0.9% of their size, and 0.06 eV at most). Cells of twice the size moved 15 solution energies by 0.05 eV on average (1.4% of their size, and 0.19 eV at most). VASP in our DFT code's place moved 9 solution energies by 0.01 eV on average (0.3% of their size, and 0.03 eV at most).", "doubts": ["Some of these results are doubtful; see the notes after them."], "host": {"name": "MoSi₂", "structure": "tetragonal MoSi₂ type", "space_group": "I4/mmm (139)", "r²SCAN lattice constants, Å": [3.202, 3.202, 7.819], "r²SCAN bulk modulus, GPa": 219, "supercell": "192 sites, at least 15.01 Å from their images", "formation energy, eV per atom": {"r²SCAN": -0.47, "PBEsol": -0.6, "RPBE": -0.46, "optB86b-vdW": -0.46}, "r²SCAN mean Bader charges, e": {"Mo": 0.15, "Si": -0.08}, "r²SCAN chemical potentials, in eV from the pure elements'": {"Mo-rich": {"Mo": 0.0, "Si": -0.71}, "Si-rich": {"Mo": -1.41, "Si": 0.0}}}, "sites": {"on the Mo site": {"solution energy, eV": {"against pure Mo": {"r²SCAN": 3.89, "PBEsol": 3.37, "RPBE": 3.37, "optB86b-vdW": 3.13}, "Mo-rich": {"r²SCAN": 3.89, "PBEsol": 3.37, "RPBE": 3.37, "optB86b-vdW": 3.13}, "Si-rich": {"r²SCAN": 2.48, "PBEsol": 1.57, "RPBE": 1.99, "optB86b-vdW": 1.76}}, "agreement": "r²SCAN, PBEsol, RPBE and optB86b-vdW put its value against pure Mo from 3.13 to 3.89 eV, a spread of 20% of r²SCAN's value.", "in r²SCAN": {"guest's nearest atoms' distances, Å": {"Si": [2.7, 2.7, 2.72, 2.72, 2.72, 2.72, 2.72, 2.72, 2.72, 2.72], "Mo": [3.22, 3.22, 3.22, 3.22]}, "guest's Bader charge, e": 1.3, "guest's Bader volume, Å³": 12.2, "guest's moment, μB": 0.0, "relaxation volume, Å³": 14.7, "those distances in the perfect crystal, Å": {"Si": [2.6, 2.6, 2.6, 2.6, 2.6, 2.6, 2.6, 2.6, 2.62, 2.62], "Mo": [3.2, 3.2, 3.2, 3.2]}, "guest's distance from the site, Å": 0.0, "largest move of a host atom, Å": 0.12, "strain energy of the fixed cell, eV": 0.06, "atoms around the guest (x y z from it, Å)": "Si 0.00 0.00 -2.70; Si 0.00 0.00 2.70; Si 1.68 -1.68 -1.33; Si -1.68 1.68 -1.33; Si -1.68 1.68 1.33; Si -1.68 -1.68 1.33; Si 1.68 -1.68 1.33; Si -1.68 -1.68 -1.33; Si 1.68 1.68 1.33; Si 1.68 1.68 -1.33; Mo -3.22 0.00 0.00; Mo 0.00 -3.22 0.00; Mo 0.00 3.22 0.00; Mo 3.22 0.00 0.00"}}, "on the Si site": {"solution energy, eV": {"against pure Si": {"r²SCAN": 3.14, "PBEsol": 3.19, "RPBE": 2.99, "optB86b-vdW": 2.74}, "Mo-rich": {"r²SCAN": 2.44, "PBEsol": 2.29, "RPBE": 2.3, "optB86b-vdW": 2.05}, "Si-rich": {"r²SCAN": 3.14, "PBEsol": 3.19, "RPBE": 2.99, "optB86b-vdW": 2.74}}, "agreement": "r²SCAN, PBEsol, RPBE and optB86b-vdW put its value against pure Si from 2.74 to 3.19 eV, a spread of 14% of r²SCAN's value.", "in r²SCAN": {"guest's nearest atoms' distances, Å": {"Mo": [2.7, 2.78, 2.78, 2.78, 2.78], "Si": [2.73, 2.73, 2.73, 2.73, 2.74, 3.17, 3.17, 3.17, 3.17]}, "guest's Bader charge, e": 1.39, "guest's Bader volume, Å³": 12.0, "guest's moment, μB": 0.0, "relaxation volume, Å³": 16.3, "those distances in the perfect crystal, Å": {"Si": [2.58, 2.63, 2.63, 2.63, 2.63, 3.2, 3.2, 3.2, 3.2], "Mo": [2.6, 2.6, 2.6, 2.6, 2.62]}, "guest's distance from the site, Å": 0.1, "largest move of a host atom, Å": 0.18, "strain energy of the fixed cell, eV": 0.07, "atoms around the guest (x y z from it, Å)": "Mo 0.00 0.00 2.70; Si 1.70 -1.70 1.31; Si 1.69 1.70 1.31; Si -1.70 1.69 1.31; Si -1.70 -1.69 1.31; Si 0.00 0.00 -2.74; Mo 1.67 -1.67 -1.47; Mo 1.67 1.67 -1.47; Mo -1.67 -1.67 -1.47; Mo -1.67 1.67 -1.47; Si 3.17 0.00 -0.12; Si 0.00 -3.17 -0.12; Si 0.00 3.17 -0.12; Si -3.17 0.00 -0.12"}}}, "compared": {"Mo-rich": {"lowest of these sites": {"r²SCAN": "Si site", "PBEsol": "Si site", "RPBE": "Si site", "optB86b-vdW": "Si site"}, "each route's highest saddle over the guest on its lowest site, eV": {"by Mo vacancies": {"r²SCAN": 10.51, "PBEsol": 10.44, "RPBE": 9.65, "optB86b-vdW": 9.86}}}, "Si-rich": {"lowest of these sites": {"r²SCAN": "Mo site", "PBEsol": "Mo site", "RPBE": "Mo site", "optB86b-vdW": "Mo site"}, "each route's highest saddle over the guest on its lowest site, eV": {"by Mo vacancies": {"r²SCAN": 7.65, "PBEsol": 7.56, "RPBE": 7.2, "optB86b-vdW": 7.39}}}}, "notes_on_the_results": {"doubts": ["The route by Mo vacancies has doubts, which its own record lists."]}, "run_times": ["r²SCAN relaxation of the perfect supercell, in our DFT code (192 atoms): 129 s on 16 vCPUs (AMD EPYC).", "r²SCAN single points at the full cutoff, on the fine mesh with a search for lower electronic states, and on the coarse mesh, in our DFT code, 3 runs (192 atoms): 718 to 2,635 s each on 32 vCPUs (AMD EPYC).", "single points in PBEsol, RPBE, optB86b-vdW, in our DFT code, 3 runs (192 atoms): 216 to 535 s each on 8 vCPUs (AMD EPYC, Intel Xeon).", "relaxations of a reference crystal or molecule in each functional, in our DFT code, 8 runs (1 to 8 atoms): 5 to 59 s each on 8 vCPUs (AMD EPYC).", "a search for single sites' forms with the learned potential PET-OMat-S 1.0, which only proposes structures, 2 runs (192 atoms): 54 to 61 s each on 4 vCPUs (Intel Xeon).", "r²SCAN relaxations of one site, in our DFT code, 2 runs (192 atoms): 200 to 201 s each on 8 vCPUs (AMD EPYC, Intel Xeon)."]}